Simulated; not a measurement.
{"formula": "Ta4CN3", "space_group": "Pm-3m", "property": "core-level shift in X-ray photoemission", "of": {"line": "C 1s", "reference": "graphite, in space group 194"}, "method": {"name": "r²SCAN without spin–orbit coupling, with a core electron lifted to the Fermi level on one atom in a supercell of 32 atoms, and the valence electrons relaxed (ΔSCF). Our own script subtracts the reference crystal's result", "program": "VASP 6.6.1", "known_error": "In our tests on 43 lines of metals it missed the measured shifts by 0.3 eV on average, and Pd's and Pt's in intermetallics were about 0.6 too high."}, "notes": ["A positive shift is a higher binding energy than the reference's. The initial-state part is from the level's depth in the ground state, and the screening part is positive where the hole is screened less well than in the reference. Satellites, vibrations and surfaces are left out.", "The level's depth is from the crystal's own cell, and the screening part from two runs of the supercell with the same settings, with the hole and without. There the hole's atom is a species of its own, and the others may have softer PAW files.", "The reference was calculated at its measured structure."], "structure": {"cell": {"a": 4.412}, "sites": [["Ta", "1a", 0, 0, 0], ["Ta", "3c", 0, 0.5, 0.5], ["C", "1b", 0.5, 0.5, 0.5], ["N", "3d", 0.5, 0, 0]], "relaxed_in": "r²SCAN", "starting_structure": "an ordered model of a disordered alloy, made by putting other elements into a structure from the Materials Project or the Crystallography Open Database and relaxing it with the learned potential PET-OMat"}, "values": {"binding_energy_from_the_fermi_level_eV": 283.2, "binding_energy_shift_eV": -1.2, "initial_state_part_eV": -0.04, "screening_part_eV": -1.16, "counted_from": "the Fermi level", "reference_counted_from": "the Fermi level"}, "ground_state": {"method": "r²SCAN", "program": "our DFT code", "energy_above_hull_meV_per_atom": 284, "magnetic_order": "none"}, "run_times": {"this_property": ["VASP, r²SCAN ground state with its core levels, 2 runs: 23 s (4 atoms, 7,290 k-points) and 38 s (8 atoms, 11×11×11 k-mesh) on 16 vCPUs (AMD EPYC).", "VASP, r²SCAN ΔSCF core-level binding energy from a ground state and a core-hole run, 2 runs: 77 s (32 atoms, 4×4×4 k-mesh) and 6.3 min (96 atoms, 48 k-points) on 16 vCPUs (AMD EPYC).", "Together these used 2.3 vCPU-hours.", "Its runs, timed or not, include those on its reference."]}}